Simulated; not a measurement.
{"formula": "K2MnH5", "space_group": "P4/mmm", "property": "magnetocrystalline anisotropy and orbital moments", "method": {"name": "r²SCAN with spin–orbit coupling, in the projected form, by second variation", "program": "dft", "known_error": "Our tests hardly cover such a crystal, and so don't give its error. r²SCAN has no unique form for spins that can tilt. On 60 random magnets with small cells, in the DFT code but with older PAW data and coarser k-meshes, the spin–orbit part in its multicollinear form, which we trust less, differed from the projected form's by a median of 21%, and had the other sign for 6. In the projected form, second variation came within 10% of self-consistent runs for 56 of the 58 of those that had both."}, "notes": ["None of the insulators with first-row d³ or high-spin d⁵ ions that we set against measurement had a measured anisotropy over 0.3 meV per magnetic atom. Where the calculated one was larger, PBE and r²SCAN have differed by as much as a factor of two or three.", "The anisotropy is for 0 K, and includes the dipolar energy. We haven't tested the orbital moments against measurements.", "An element's sites are numbered as they come in the structure.", "The remaining notes are on the crystal's structure and ground state.", "r²SCAN can choose the wrong magnetic order, or give one to a crystal that really has none."], "caution": "Some of these results are doubtful; see the notes after them.", "structure": {"cell": {"a": 5.76, "c": 3.892}, "sites": [["K", "2e", 0, 0.5, 0.5], ["Mn", "1a", 0, 0, 0], ["H", "1b", 0, 0, 0.5], ["H", "4j", 0.2077, 0.2077, 0]], "relaxed_in": "r²SCAN", "starting_structure": "a calculated one, made by putting other elements into a structure from the Materials Project or the Crystallography Open Database and relaxing it with the learned potential PET-OMat"}, "values": {"anisotropy_constant_MJ_per_m3": 0.55, "anisotropy_energy_meV_per_magnetic_atom": 0.44, "easy_axis": "c", "direction_is_clear_of_the_known_error": null, "orbital_moments_μB": {"spins along c": {"Mn": -0.006}, "spins along a": {"Mn": 0.008}}}, "ground_state": {"method": "r²SCAN", "program": "dft", "energy_above_hull_meV_per_atom": 9, "magnetic_order": "antiferromagnetic"}, "notes_on_the_results": {"notes": ["In the calculated order, spins are opposed in all of the Mn–Mn pairs at 3.89 Å. The real crystal's pattern can be another.", "These values may be far off, even in sign, since it is an insulator whose Mn has 4 of one spin's d orbitals, and none of the other's, over 80% full.", "Spin–orbit coupling is added to the collinear state by second variation. In r²SCAN the spin moments within atomic spheres are Mn ±2.83, H2 ±0.03 μB. Without spin–orbit coupling, and on a rough k-mesh, the gap is about 0.8 eV.", "The easy axis comes out as c. Spins at right angles to it, along a, cost 0.44 meV per magnetic atom more, so K = 0.55 MJ/m³.", "In meV per magnetic atom, the energy along a less that along c is made of +0.49 from spin–orbit coupling in second variation and −0.05 from the dipolar fields between the atoms (without a sample's shape). Half the change in each element's spin–orbit energy is K +0.00, Mn +0.49, H +0.00. That splits what two elements cause together equally between them, and would add up to the first part if second order were exact.", "Orbital moments are means over a site's atoms, projected on orthogonalised (Löwdin) atomic orbitals, in second variation, and positive where parallel to the atom's spin.", "The dipolar part is summed over the spin density of the run without spin–orbit coupling. It leaves out each atom's field on itself, taking an atom to be all the points that lie nearest to it. With touching spheres as the atoms, it would be −0.02 meV per magnetic atom, in place of −0.05.", "In its projected form, r²SCAN sees the spin density only along the direction that is being tested, so a tilt of the spins away from that direction has no exchange field.", "The finest k-mesh has 512 points, with a smearing of 0.05 eV. The directions are compared by their free energies at that smearing. The PAW data and the cutoff, of 561 eV, are the defaults of the DFT code.", "The remaining notes are on the crystal's structure and ground state.", "In rougher runs, whose k-points may differ, another magnetic order lies only 1.0 meV per Mn above the one that is given, and has a gap in r²SCAN that is about 0.6 eV narrower.", "Without a U, the gap in r²SCAN of a compound with moments on an open d shell can be several times too narrow."]}, "run_times": {"this_property": ["r²SCAN single point (16 atoms, 4×4×4 k-mesh, spin-polarised): 14 s on 4 vCPUs (Intel Xeon).", "NumPy and SciPy, dipolar sum over the spin density: 10 s on 4 vCPUs (Intel Xeon).", "r²SCAN single point with force-theorem magnetic anisotropy, continued from the converged state (16 atoms, 4×4×4 k-mesh, 8×8×8 k-mesh for the non-self-consistent bands, spin-polarised): 88 s on 4 vCPUs (Intel Xeon).", "Together these used 7.5 vCPU-minutes."]}}